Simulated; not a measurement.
{"property": "capture of carriers at a defect's level", "host": "wurtzite AlN", "formula": "AlN", "space_group": "P6_3mc", "defect": "B on a site of Al next to an interstitial N", "symbol": "B_Al–N_i", "level": "(+2/+1)", "method": "Every value is calculated by DFT, and not measured, in our plane-wave PAW DFT code. Each is under its method's name: the screened hybrid HSE06; DD-r²SCAN, which is r²SCAN with a share of 1/ε∞ = 0.236 of unscreened exact exchange; the middle-range hybrid HISS; or plain r²SCAN, whose gap is too narrow. The cell has 160 sites, on r²SCAN's lattice, with one mean-value k-point and smooth cutoffs centred on 480 eV (HSE06 and HISS) and 510 eV (DD-r²SCAN and r²SCAN). Each charge's start came from a search of many sites, shapes and spins in r²SCAN and HSE06, on an earlier build. HSE06 relaxed those starts. To find two states that a downhill path joins, one charge's structure is then given the other charge and relaxed. Each method relaxed both states at those spins, and followed each along the line through the minima, with closed shells kept unpolarised. Lower electronic states were searched for at both minima's structures, and not at the other points. The points take a looser SCF tolerance than the default, which moved a test's energy by under 0.2 meV. Where the carrier leaves its orbital on the defect, the difference of the two curves is extended as a straight line. Levels have Kumagai and Oba's correction (Phys. Rev. B 89, 195205), and count from that method's own band edges. The ions beyond the cell are added, as a second vibration that a point charge displaces, to the relaxation energies, Huang–Rhys factors, light, barriers and cross-sections. Cross-sections follow Alkauskas, Yan and Van de Walle (Phys. Rev. B 90, 075202), on each method's anharmonic curves. All take HSE06's electron–phonon coupling with the bands within 26 meV of the edge, uncorrected for the cell's charge, and a point charge's Sommerfeld factor at HSE06's harmonic mean mass. That analysis is by our own code. There is no spin–orbit coupling, dispersion term, vibrational entropy or narrowing of the gap by vibrations.", "lab_check": {"result": "This kind missed most of the marks that were set before it was compared with measurements. Only its levels passed. The figures are HSE06's, mostly for Si, Ge and GaN, and no gate oxide or silicon nitride was checked.", "levels": "Passed in HSE06 and DD-r²SCAN, and missed in the other two. 55 of 57 were found, and missed by 0.13 eV on average (10% of the gap), and by up to 0.67. DD-r²SCAN's missed by 0.13, HISS's by 0.18 and r²SCAN's by 0.28. Differences within a host missed by 0.14 eV, which is 90% of their mean size, though those over 0.2 eV had the right sign in 93% of pairs. The only three in oxides (Ga₂O₃ and ZnO) were all about 0.4 eV too shallow (34 to 71% of their depth). HSE06's gaps of GaN and AlN are 8% too narrow, and the other hybrids' 5 to 16% too wide. Oxides' gaps may be further off.", "relaxation_energies": "Missed. 20 were too large by 0.17 eV on average (53% of the measured mean), as an offset and not a factor, and the other hybrids' were larger still. In GaN about 0.07 eV of that comes from how the measured ones are defined. Changes within a host were good to 28%, and those over 0.1 eV had the right sign in 96% of pairs. Ten phonon energies were 37% too low, largely as they leave out the ions beyond the cell.", "light": "Missed. All 16 energies were too low, by 0.45 eV on average (17%; DD-r²SCAN's missed by 12% and HISS's by 11%) and by up to 1.3 in ZnO, though changes over 0.2 eV within a host all had the right sign. Ten widths in GaN were within 11% on average, but their order was unreliable.", "cross_sections": "Missed badly. 30 of 44 got a value. The 16 that release under three times their relaxation energy were off by a median factor of 10, and by up to 10⁵. The other 14 were off by a median factor of about 6,000, and by up to 10¹⁰ or more, nearly all too low, as were all 7 at attractive centres.", "barriers": "Missed. The cross-sections' own had a value for only 11, which missed by 0.02 eV on average, or as much as their size. Of the 16 classical barriers on the curves, 8 were under 0.1 eV, and the rest were 0.12 to 2.3 eV. So a high barrier or a small cross-section here doesn't show that the real capture is slow."}, "known_error": "A random sample, of 69 levels of 25 defects, was repeated in HSE06 in a cell about twice as large, at one k-point. In gaps over 2 eV the levels moved by 0.3% of the gap on average, the relaxation energies by 1.5% of their mean and the barriers by 5% of theirs. In narrower gaps those were 1.3%, 7% and 27%, the last mostly in a few cases. Cross-sections typically moved under twofold, but at worst by over 10⁵ (in Ge). By the later, fuller set of those repeats, about one in nine distances between the minima, and one in seven Huang–Rhys factors, moved by 10% or more. Searching 26 crossings in all coordinates changed their barriers by about 20% of their mean, and lowered 5 by over 0.1 eV. In a small cell, VASP's HSE06 repeated 172 sums of the two relaxation energies to 0.3% of their mean in the wider gaps, and to 0.5% in the narrower. In one more it ended in another electronic state, and was 55% higher. A barrier that rests on an extended curve is rough. Searching 61 defects again, with three times the random moves, found a lower state at 7 of their 183 stable charges (4%).", "definitions": "Q is the mass-weighted distance along the straight line from the higher charge's minimum (x = 0) to the lower's (x = 1). A charge's relaxation energy is its energy at the other's structure above its own minimum. Its phonon energy is from the cell's curvature along Q about that minimum, and its Huang–Rhys factor counts the phonons in its relaxation. A barrier on the curves is the least classical energy at which the two states meet, with the carrier at its band's edge. Tunnelling or a crossing off the line can make a real activation energy far lower, and a repulsive centre's field adds to it. Marcus's is (released − λ)²/4λ, for the mean relaxation energy λ, where the two are within twofold. A capture is inverted if it releases more than the final charge's relaxation energy. Light's energies are vertical ones, between the level and that band's edge. They're given where they lie in the gap and both charges keep the carrier on the defect, and don't show that it glows. A width is at half height, for a Gaussian. It takes one vibration along the line for all those in the cell, and so is narrower than they would give wherever soft and stiff ones both take part. A cross-section is for direct capture by many phonons alone, into one final structure, and is the coefficient over √(3kT/m), with the density-of-states mass. It leaves out capture through excited or hydrogen-like states, other vibrations, Auger capture and light, so a real one can be far larger. The carrier is taken to be in its band, though many oxides trap holes by themselves. A host's atom between the sites, with an empty site beside it, has sometimes just swung aside by about 1 Å, with its bonds whole. A small v is a vacancy.", "notes_with_values_in_HSE06_unless_they_name_another_method": ["Some of these results are doubtful; see the notes after them."], "band_gap_eV": {"HSE06": 5.59, "DD-r²SCAN": 6.65, "HISS": 6.62, "r²SCAN": 4.91}, "level_above_valence_band_eV": {"HSE06": 3.83, "DD-r²SCAN": 4.31, "HISS": 4.39, "r²SCAN": 3.19}, "distance_between_the_minima_u½Å": {"HSE06": 1.49, "DD-r²SCAN": 1.5, "HISS": 1.47, "r²SCAN": 1.51}, "longest_move_of_an_atom_Å": {"HSE06": 0.26, "DD-r²SCAN": 0.26, "HISS": 0.26, "r²SCAN": 0.26}, "part_of_each_relaxation_energy_from_ions_beyond_the_cell_eV": 0.2, "states": [{"charge": 2, "net_spin_μB": 1, "structure_in_HSE06": "One B lies 0.73 Å from a 4-fold site of Al, with 3 N at 1.45 to 1.46 Å. One N lies 0.72 Å from a 4-fold site of Al, with 2 N at 1.39 to 1.40 Å and 1 B at 1.45 Å. Those two atoms are 1.45 Å apart.", "relaxation_energy_eV": {"HSE06": 1.48, "DD-r²SCAN": 1.59, "HISS": 1.61, "r²SCAN": 1.48}, "phonon_energy_meV": {"HSE06": 69, "DD-r²SCAN": 72, "HISS": 73, "r²SCAN": 68}, "Huang_Rhys_factor": {"HSE06": 20.0, "DD-r²SCAN": 21.0, "HISS": 21.0, "r²SCAN": 20.0}}, {"charge": 1, "net_spin_μB": 2, "structure_in_HSE06": "One B lies 0.81 Å from a 4-fold site of Al, with 3 N at 1.47 to 1.55 Å. One N lies 0.70 Å from a 4-fold site of Al, with 2 N at 1.39 to 1.43 Å and 1 B at 1.47 Å. Those two atoms are 1.47 Å apart.", "relaxation_energy_eV": {"HSE06": 1.14, "DD-r²SCAN": 1.25, "HISS": 1.26, "r²SCAN": 1.14}, "phonon_energy_meV": {"HSE06": 69, "DD-r²SCAN": 72, "HISS": 73, "r²SCAN": 68}, "Huang_Rhys_factor": {"HSE06": 15.0, "DD-r²SCAN": 16.0, "HISS": 16.0, "r²SCAN": 16.0}}], "electron_capture": {"reaction": "B_Al–N_i(+2) + e⁻ → B_Al–N_i(+1)", "centre": "attractive", "energy_released_eV": {"HSE06": 1.76, "DD-r²SCAN": 2.34, "HISS": 2.23, "r²SCAN": 1.72}, "barrier_rests_on_an_extended_curve_in": "r²SCAN", "barrier_on_the_curves_eV": {"DD-r²SCAN": "not found, as the level stops moving", "HISS": "not found, as the level stops moving"}, "Marcus's_barrier_eV": {"HSE06": 0.04, "DD-r²SCAN": 0.15, "HISS": 0.11, "r²SCAN": 0.03}, "emitted_light_eV": {"HSE06": 0.63, "DD-r²SCAN": 1.09, "HISS": 0.97, "r²SCAN": 0.58}, "its_width_at_0_K_eV": {"DD-r²SCAN": 0.55, "HISS": 0.56}, "absorbed_light_that_frees_the_carrier_eV": {"HSE06": 3.25, "DD-r²SCAN": 3.94, "HISS": 3.85, "r²SCAN": 3.19}, "doubts_on_the_cross_section": "An attractive centre often captures much faster through its hydrogen-like states.", "direct_multiphonon_cross_section_at_300_K_cm²": {"HSE06": 2.5e-16, "r²SCAN": 6.6e-16}, "in_HSE06": {"coupling_eV_per_u½Å": 0.01, "coupling_taken_at": "B_Al–N_i(+1)", "Sommerfeld_factor_at_300_K": 22.0, "coefficient_at_300_K_cm³_per_s": 5.3e-09, "cross_section_cm²": {"150 K": 4.4e-16, "450 K": 2.1e-16}, "its_activation_energy_near_300_K_eV": -0.02}}, "hole_capture": {"reaction": "B_Al–N_i(+1) + h⁺ → B_Al–N_i(+2)", "centre": "repulsive", "energy_released_eV": {"HSE06": 3.83, "DD-r²SCAN": 4.31, "HISS": 4.39, "r²SCAN": 3.19}, "Marcus's_barrier_eV": {"HSE06": 1.21, "DD-r²SCAN": 1.46, "HISS": 1.51, "r²SCAN": 0.67}, "emitted_light_eV": {"HSE06": 2.35, "DD-r²SCAN": 2.71, "HISS": 2.77, "r²SCAN": 1.71}, "its_width_at_0_K_eV": {"HSE06": 0.79, "DD-r²SCAN": 0.82, "HISS": 0.84, "r²SCAN": 0.77}, "absorbed_light_that_frees_the_carrier_eV": {"HSE06": 4.97, "DD-r²SCAN": 5.55, "HISS": 5.65, "r²SCAN": 4.33}, "doubts_on_the_cross_section": "The coupling is that of one of several orbitals of nearly the same energy, so the carrier's own may differ.", "direct_multiphonon_cross_section_at_300_K_cm²": {"HSE06": "under 1e-24", "DD-r²SCAN": "under 1e-24", "HISS": "under 1e-24", "r²SCAN": "under 1e-24"}, "in_HSE06": {"coupling_eV_per_u½Å": 0.0014, "coupling_taken_at": "B_Al–N_i(+2)", "Sommerfeld_factor_at_300_K": 0.0011}}, "agreement_between_methods": {"the_level_lies": {"in the gap's upper half": "HSE06, DD-r²SCAN, HISS and r²SCAN"}, "the_lower_barrier_on_the_curves_is": {"the electron's": "HSE06 and r²SCAN"}, "the_electron's_capture_is": {"inverted": "HSE06, DD-r²SCAN, HISS and r²SCAN"}, "the_hole's_capture_is": {"inverted": "HSE06, DD-r²SCAN, HISS and r²SCAN"}, "range_of_λ_among_the_hybrids_as_percent_of_its_mean": 9}, "atoms_in_HSE06": {"orbital_that_takes_the_carrier": "By Löwdin's projections at x = 0.5 and one k-point, which can make like atoms differ, it has 53% on B1 (mostly p), 6% on N4 (mostly p) and 6% on N5 (mostly p), and 2% on the half of the atoms that is furthest from the defect.", "bonds_and_near_distances_that_change_most_Å_from_+2_to_+1": ["Al4–N4 2.055 → 1.965", "N4–B1 1.464 → 1.553", "N5–B1 1.464 → 1.553", "Al3–N5 2.053 → 1.965", "Al2–N4 1.933 → 1.870", "Al1–N5 1.933 → 1.871"], "columns": "atom | place at x = 0, in Å from the defect's middle | move to x = 1, in Å | moments at x = 0 and 1, in μB | Bader charges likewise", "nearest_atoms": ["B1 | 0.00 0.59 -0.42 | 0.00 0.18 0.18 | 0.02 0.39 | 2.28 1.66", "N1 | 0.00 -0.59 0.42 | 0.00 0.09 0.06 | 0.47 0.53 | -0.61 -0.57", "N2 | 0.00 -0.29 1.78 | 0.00 -0.03 0.08 | 0.14 0.19 | -1.41 -1.44", "N4 | -1.38 1.01 -0.67 | -0.08 -0.02 -0.05 | 0.03 0.11 | -2.40 -2.41", "N5 | 1.38 1.01 -0.67 | 0.08 -0.02 -0.05 | 0.03 0.11 | -2.40 -2.41", "Al1 | 1.54 0.95 -2.60 | 0.00 -0.01 0.01 | 0.00 0.02 | 2.49 2.49", "Al2 | -1.54 0.95 -2.60 | 0.00 -0.01 0.01 | 0.00 0.02 | 2.49 2.49", "Al3 | 3.05 0.01 -0.03 | -0.02 0.02 -0.02 | 0.00 0.01 | 2.48 2.48", "Al4 | -3.05 0.01 -0.03 | 0.02 0.02 -0.02 | 0.00 0.01 | 2.48 2.48"]}, "curves_in_HSE06": {"columns": "x | Q in u½Å | the cell's energy in eV above its own minimum, of B_Al–N_i(+2) | of B_Al–N_i(+1). Brackets mark a point that the curve leaves out, as one charge's electrons are changing their state there or before it, and a dash one that wasn't obtained.", "points": ["-1.49 | -2.22 | 2.592 | –", "-1.08 | -1.61 | 1.391 | –", "-0.70 | -1.04 | 0.592 | (1.877)", "-0.33 | -0.49 | 0.136 | 1.374", "0.00 | 0.00 | 0.000 | 0.937", "0.25 | 0.37 | 0.080 | 0.590", "0.50 | 0.74 | 0.321 | 0.285", "0.75 | 1.12 | 0.723 | 0.075", "1.34 | 2.00 | 2.296 | 0.156", "1.67 | 2.49 | 3.491 | 0.606", "2.02 | 3.00 | 4.949 | 1.396", "2.39 | 3.55 | 6.692 | 2.587"]}, "host_crystal": {"primitive_cell_Å": ["3.1071 0.0000 0.0000", "-1.5536 2.6908 0.0000", "0.0000 0.0000 4.9789"], "supercell_matrix": [[-4, 0, 0], [1, -2, 2], [2, 5, 0]], "nearest_image_Å": 12.4, "means_over_directions_in_r²SCAN": {"optical_permittivity": 4.24, "static_permittivity": 8.23, "mean_longitudinal_optical_phonon_meV": 113}, "masses_of_one_band_and_valley_in_HSE06": {"electron": {"density_of_states": 0.3, "harmonic_mean": 0.3}, "hole": {"density_of_states": 1.6, "harmonic_mean": 0.64}}}, "notes_on_the_results": {"notes_with_values_in_HSE06_unless_they_name_another_method": ["This B_Al–N_i(+1) lies 2.54 eV above the lowest that was found at that charge, and so is metastable. The level between the two charges' lowest states is at 1.30 eV from the valence band's edge.", "At its own structure B_Al–N_i(+1) has a lower electronic state than the one whose values are given: by 0.38 eV in r²SCAN (net spin 0 μB).", "At the other charge's structure B_Al–N_i(+1) has a lower electronic state than the one whose values are given: by 2.25 eV in HSE06 (net spin 0 μB), 2.27 eV in DD-r²SCAN (net spin 0 μB), 2.43 eV in HISS (net spin 0 μB) and 2.16 eV in r²SCAN (net spin 0 μB).", "In DD-r²SCAN and HISS the level stops moving along the line before it reaches the conduction band. An excited state, which an extended curve may follow, or other motions could still take it there, so this doesn't show that electrons are captured slowly."]}, "run_times": ["HSE06 relaxation and search for lower electronic states in our DFT code, 4 runs (161 atoms): 17 to 45 s each on one H100.", "HSE06 in our DFT code: both charges' relaxations, the points of both curves, and the searches for lower electronic states (161 atoms): 134 s on one H100.", "HSE06 relaxation of the perfect supercell, and band edges in the primitive cell, in our DFT code (160 atoms): 16 s on one H200.", "HSE06 electron–phonon couplings with the band edges in our DFT code (161 atoms): 101 s on one H100.", "DD-r²SCAN in our DFT code: both charges' relaxations, the points of both curves, and the searches for lower electronic states (161 atoms): 151 s on one H100.", "DD-r²SCAN relaxation of the perfect supercell, and band edges in the primitive cell, in our DFT code (160 atoms): 17 s on one H200.", "HISS in our DFT code: both charges' relaxations, the points of both curves, and the searches for lower electronic states (161 atoms): 213 s on one H100.", "HISS relaxation of the perfect supercell, and band edges in the primitive cell, in our DFT code (160 atoms): 34 s on one H200.", "r²SCAN in our DFT code: both charges' relaxations, the points of both curves, and the searches for lower electronic states (161 atoms): 757 s on 32 vCPUs (AMD EPYC 9755).", "r²SCAN relaxation of the perfect supercell, and band edges in the primitive cell, in our DFT code (160 atoms): 12 s on one H200."]}